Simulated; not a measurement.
{"formula": "Ca4YPt5", "space_group": "P4/mmm", "property": "orbital make-up of the electronic states", "method": {"name": "r²SCAN, with Löwdin's projections of the states", "program": "our DFT code", "known_error": "In our tests on 61 crystals, our DFT code and VASP agreed within 0.05 eV on a centre and 1 point on a share nine times in ten, but another choice of orbitals often changes a share by 10 to 60% of itself, and typically moves a centre by 0.1 eV, or by 0.3 for an early metal's d and 0.7 for a metal's p."}, "notes": ["Our DFT code projects the states on free atoms' orbitals, made orthogonal by Löwdin's method, and our own script averages over energy, so counts and shares are approximate.", "A shell's centre is the mean energy of the middle 80% of its filled states, over all its element's atoms, and its marks are the means around their 10% and 90% points. Its count includes its share of the bonds, so a formally empty shell has one too.", "Energies are from the Fermi level, and states are counted down to −12 eV, or −17 for Y 4d. A shell may have gaps between its marks, so its centre is a mean and needn't be a level. Weight in a distant band can pull a mark far out, and the centre too.", "Densities of states are of both spins, and are converged to about 5%, except beside narrow peaks and in dips. Those at the Fermi level are averaged over about 0.1 eV, so beside a steep edge they take in its tail.", "The rest of the states lies in shells that aren't named, such as most elements' outer s, or in no orbital, as between the atoms. Most metals' empty p shells aren't projected on, so their neighbours' counts and shares take in part of that weight.", "The empty d shell of Ca is projected on for the shares, and not for the counts.", "The d shells of Ca and Y are wide enough to take in part of the neighbours' states, so their weight in the filled states and at the Fermi level can be too high.", "These states are calculated without spin–orbit coupling, which would split Pt 5d."], "structure": {"cell": {"a": 3.473, "c": 17.381}, "sites": [["Ca", "2g", 0, 0, 0.203], ["Ca", "2g", 0, 0, 0.4009], ["Y", "1a", 0, 0, 0], ["Pt", "1d", 0.5, 0.5, 0.5], ["Pt", "2h", 0.5, 0.5, 0.0937], ["Pt", "2h", 0.5, 0.5, 0.3005]], "relaxed_in": "r²SCAN", "starting_structure": "a calculated one from the Alexandria database"}, "values": {"filled_shells": {"Y 4d": {"electrons_per_atom": 2.1, "centre_eV": -3.25, "lower_mark_eV": -4.8, "upper_mark_eV": -0.7}, "Pt 5d": {"electrons_per_atom": 9.4, "centre_eV": -2.76, "lower_mark_eV": -3.8, "upper_mark_eV": -1.7}}, "states_at_the_fermi_level_per_eV_per_atom": 0.21, "mean_states_per_eV_per_atom_in_ranges_from_the_fermi_level": {"−1.5 to 0 eV": 0.4, "−0.3 to 0 eV": 0.27, "0 to 0.3 eV": 0.28, "0 to 1.5 eV": 0.43}, "shares_at_the_fermi_level_percent": {"Pt 5d": 26, "Ca 3d": 19, "Y 4d": 18, "the rest": 37}, "states_at_the_fermi_level_per_eV_per_atom_of_its_element": {"Ca 3d": 0.1, "Y 4d": 0.39, "Pt 5d": 0.11}}, "ground_state": {"method": "r²SCAN", "program": "our DFT code", "energy_above_hull_meV_per_atom": 33, "magnetic_order": "none"}, "notes_on_the_results": {"notes": ["Within 1.5 eV of the Fermi level the density of states, per eV and atom and averaged over about 0.1 eV, is highest (0.60) at −1.40 eV. Within 1.5 eV of the Fermi level it is lowest (0.21) at the Fermi level."]}, "run_times": {"this_property": ["Our DFT code, r²SCAN single point with density of states, 2 runs (10 atoms, 300 k-points, 1,444-point k-mesh for the density of states): 13 to 20 s each on 16 vCPUs (AMD EPYC).", "Of these, the runs added for the analysis of the shells (methods run: r²SCAN) used 3.5 vCPU-minutes.", "Of these, the runs added for the analysis of the Fermi level (methods run: r²SCAN) used 5.3 vCPU-minutes.", "A calculation may also rest on runs that weren't added for it."]}}